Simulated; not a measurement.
{"formula": "Sr4GeP", "space_group": "P4/mmm", "property": "relaxed structure and formation energy", "method": {"name": "r²SCAN", "program": "dft", "known_error": "On alloys and other crystals with few anions or none in our tests, it missed measured formation enthalpies by 0.05 eV per atom and volumes by 1.5% on average. Its competing phases and elements may have used any of our builds. Put on one zero, their energies agreed within 0.13 meV per atom in nine of ten, but about one magnetic run in fifty ended in another state."}, "notes": ["A learned potential took the relaxation's first steps, and DFT finished it. No distortion of lower symmetry was looked for, except any that an order of spins or orbitals brings, so the crystal may be unstable against one.", "The hull is built from a list of measured and predicted phases of these elements, in the same method. Most of those were relaxed by a learned potential and then loosely by DFT, which in a few left the potential's cell as it was.", "The states at the Fermi level are averaged over about 0.1 eV.", "The formation energy is relative to fcc Sr (ferromagnetic in r²SCAN, unlike the real metal; the moments lower that metal by about 8 meV per Sr atom), diamond Ge and black P (measured enthalpies usually start from red P or else from white P, which lies higher).", "Our list of phases has no other structure of this formula, so none was compared."], "caution": "Some of these results are doubtful; see the notes after them.", "structure": {"cell": {"a": 5.268, "c": 7.436}, "sites": [["Sr", "4i", 0, 0.5, 0.2538], ["Ge", "1a", 0, 0, 0], ["P", "1d", 0.5, 0.5, 0.5]], "relaxed_in": "r²SCAN", "before_relaxation": {"source": "a calculated one from the Alexandria database", "space_group": "P4/mmm", "cell": {"a": 5.291, "c": 7.464}, "sites": [["Sr", "4i", 0, 0.5, 0.2541], ["Ge", "1a", 0, 0, 0], ["P", "1d", 0.5, 0.5, 0.5]]}}, "values": {"formation_energy_eV_per_atom": -0.832, "energy_above_hull_meV_per_atom": 25, "cohesive_energy_eV_per_atom": 3.24, "band_gap_eV": 0.0, "states_at_fermi_level_per_eV_per_atom": 0.34, "unenhanced_sommerfeld_coefficient_mJ_per_K2_per_mol_of_atoms": 0.8, "density_g_per_cm3": 3.65, "volume_Å3_per_atom": 34.4, "magnetic_order": "ferromagnetic", "kind_of_order_is_decided_in_this_method": false, "net_moment_μB_per_formula_unit": 0.85, "dimensions_of_bonding": 3, "is_polar": false, "nearest_neighbours_Å": {"Sr–P": 3.21, "Sr–Ge": 3.24}, "neighbours": {"Sr": "2 P at 3.21 Å and 2 Ge at 3.24 Å [SrP₂Ge₂ tetrahedron]", "Ge": "8 Sr at 3.24 Å [cube]", "P": "8 Sr at 3.21 Å [PSr₈ cube]"}, "shortest_distances_of_other_pairs_Å": {"Sr–Sr": 3.66}, "lowest_mixture_of_other_formulas": [{"formula": "Sr2Ge", "space_group": "Pnma", "share_of_atoms": 0.5, "formation_energy_eV_per_atom": -0.649, "structure_is_from": "the Materials Project"}, {"formula": "Sr5P3", "space_group": "P6_3/mcm", "share_of_atoms": 0.444, "formation_energy_eV_per_atom": -1.198, "structure_is_by_analogy": true}, {"formula": "Sr", "share_of_atoms": 0.056}], "energy_above_that_mixture_meV_per_atom": 25}, "notes_on_the_results": {"notes": ["The magnetic order is undecided, since a rougher run with opposed spins, which are slight within the atomic spheres, ended near or below parallel spins and wasn't followed up. DFT often gives a metal weak moments that the real one lacks, so this one's may not be real."]}, "run_times": {"relaxation_and_ground_state": ["The learned potential PET-MAD, first guess at the structure, which DFT may not use (6 atoms): 10 s on 4 vCPUs (Intel Xeon).", "r²SCAN single point, 12 runs: from 6 s (6 atoms, 150 k-points, light settings) to 35 s (6 atoms, 150 k-points, spin-polarised, light settings) on 4 vCPUs (AMD EPYC), summing to 3.4 min.", "r²SCAN relaxation (6 atoms, 245 k-points, 4 steps): 14 s on 4 vCPUs (AMD EPYC).", "r²SCAN single point with band energies (6 atoms, 490 k-points, bands at 123 k-points, spin-polarised): 11 s on 16 vCPUs (AMD EPYC).", "r²SCAN single point with band energies (6 atoms, 490 k-points, bands at 11 k-points, spin-polarised): 19 s on 4 vCPUs (AMD EPYC).", "Together these used 19 vCPU-minutes."]}}